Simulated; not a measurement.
{"formula": "TaNiSe3", "space_group": "P2_1/m", "property": "electric field gradients and quadrupole couplings", "method": {"name": "r²SCAN+rVV10", "program": "our DFT code", "known_error": "In our tests on 74 crystals, 83 quadrupole couplings of various elements lay typically 10% from the measured ones, and within 25% four times in five, though small ones can be far off."}, "notes": ["The gradients are for atoms at rest. Vzz is the tensor's principal value of largest size. A coupling is the size of eQVzz/h, for the isotope's tabulated quadrupole moment Q (Stone, IAEA, INDC(NDS)-0833, 2021). A site's number counts its element's sites in the structure's order.", "Spin–orbit coupling is left out, which can move the gradients at and beside Ta. In our tests it moved some heavy elements' by next to nothing, and Bi's in Bi₂Se₃ by over half.", "The gradient at Ni is less sure than the known error says. In our repeats of gradients over 0.3 × 10²¹ V/m² that passed our other checks, our DFT code's and VASP's sizes differed by over a quarter at 17 of 48 sites of Ni and 12 of 44 of Ir, against 4% of all others."], "caution": "Some of these results are doubtful; see the notes after them.", "values": {"sites": {"Ni": {"Vzz_1e21_V_per_m2": -3.59, "asymmetry": 0.13, "Vzz_axis": "at 85° to its shortest bond (to Se)", "isotope": "61Ni", "quadrupole_coupling_size_MHz": 14.1, "highest_NQR_line_MHz": 7.06}, "Ta": {"Vzz_1e21_V_per_m2": 16.5, "asymmetry": 0.42, "isotope": "181Ta", "quadrupole_coupling_size_MHz": 1265, "highest_NQR_line_MHz": 266}, "Se1": {"Vzz_1e21_V_per_m2": 10.3, "asymmetry": 0.29}, "Se2": {"Vzz_1e21_V_per_m2": -15.7, "asymmetry": 0.88}, "Se3": {"Vzz_1e21_V_per_m2": -6.63, "asymmetry": 0.51}}}, "structure": {"cell": {"a": 6.042, "b": 3.467, "c": 10.364, "beta": 98.45}, "sites": [["Ni", "2e", 0.1775, 0.25, 0.2588], ["Ta", "2e", 0.5077, 0.25, 0.8093], ["Se", "2e", 0.2637, 0.25, 0.0431], ["Se", "2e", 0.6817, 0.25, 0.6093], ["Se", "2e", 0.7941, 0.25, 0.2701]], "relaxed_in": "r²SCAN+rVV10", "starting_structure": "a calculated one from the Alexandria database"}, "ground_state": {"method": "r²SCAN+rVV10", "program": "our DFT code", "energy_above_hull_meV_per_atom": 106, "magnetic_order": "none"}, "notes_on_the_results": {"notes": ["By Löwdin's projections, Ni's d orbitals hold 8.82 electrons, and dxy + dx²−y² − (dxz + dyz)/2 − dz² is −0.08, with z along the axis of Vzz. These counts move charge from anions to cations, so they compare only between sites with like neighbours, and to about 0.03 electron. A positive imbalance makes Vzz more positive, but uneven p orbitals, which aren't counted, often outweigh it.", "At Ta, Se1, Se2 and Se3, a coarser mesh of k-points may change the gradient by up to a quarter, or by 0.04 × 10²¹ V/m² where it is small.", "Where the asymmetry is near 1, Vzz's sign and axis say little."]}, "run_times": {"this_property": ["Our DFT code, r²SCAN+rVV10 single point with electric field gradients, 2 runs (10 atoms): 33 s (810 k-points) and 62 s (1,904 k-points) on 16 vCPUs (Intel Xeon).", "Our DFT code, r²SCAN+rVV10 single point (10 atoms, 392 k-points): 29 s on 16 vCPUs (Intel Xeon).", "Together these used 33 vCPU-minutes."]}}